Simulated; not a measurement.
{"formula": "Na2In2GeSe6", "space_group": "Cc", "property": "relaxed structure and ground state", "method": {"name": "RPBE", "program": "dft", "in_general": "The crystal is relaxed with density functional theory in a plane-wave PAW code, using RPBE, a GGA functional, with spin. DFT starts from a learned potential's guess (PET-MAD or PET-OMat) where that lies near the starting structure, and from the starting structure too where the guess goes far. A few collinear magnetic orders are tried wherever a moment survives, and the relaxation keeps the starting symmetry unless such an order lowers it. All this is at 0 K, for perfectly ordered crystals, without zero-point energy, spin–orbit coupling, a Hubbard U or long-range dispersion forces."}, "values": {"volume_Å3_per_atom": 32.57, "density_g_per_cm3": 3.81, "formation_energy_eV_per_atom": -0.683, "band_gap_eV": 1.5, "least_direct_gap_eV": 1.51, "magnetic_order": "none"}, "structure": {"cell": {"a": 13.093, "b": 8.611, "c": 13.367, "beta": 108.04}, "sites": [["Na", "4a", 0, 0.075, 0], ["Na", "4a", 0.2221, 0.2898, 0.6797], ["In", "4a", 0.0407, 0.4186, 0.3184], ["In", "4a", 0.3647, 0.0532, 0.018], ["Ge", "4a", 0.2965, 0.2145, 0.2607], ["Se", "4a", 0.0234, 0.2806, 0.4888], ["Se", "4a", 0.2228, 0.001, 0.827], ["Se", "4a", 0.224, 0.2287, 0.0739], ["Se", "4a", 0.2508, 0.4501, 0.3366], ["Se", "4a", 0.4227, 0.1988, 0.6358], ["Se", "4a", 0.4893, 0.2212, 0.3104]], "relaxed_in": "RPBE", "starting_structure": "a measured one from the Crystallography Open Database", "before_relaxation": {"space_group": "Cc", "cell": {"a": 12.707, "b": 8.116, "c": 12.76, "beta": 108.7}, "sites": [["Na", "4a", 0, 0.0736, 0], ["Na", "4a", 0.2173, 0.317, 0.6601], ["In", "4a", 0.0325, 0.4233, 0.3082], ["In", "4a", 0.3487, 0.0663, 0.0032], ["Ge", "4a", 0.2877, 0.2244, 0.2525], ["Se", "4a", 0.0147, 0.2762, 0.4789], ["Se", "4a", 0.208, 0.006, 0.8069], ["Se", "4a", 0.2128, 0.2582, 0.0606], ["Se", "4a", 0.2452, 0.4588, 0.341], ["Se", "4a", 0.4122, 0.1953, 0.6214], ["Se", "4a", 0.4817, 0.2344, 0.2987]]}}, "measured": ["Measured at an unlisted temperature: a = 12.707 Å, b = 8.116 Å, c = 12.760 Å and β = 108.70° (Zhou et al., Dalton Transactions, 2016; COD 7038848). The relaxed volume is 15.0% larger. In the measured cell, the relaxed fractional coordinates put every atom within 0.26 Å of its measured place."], "notes_on_the_results": {"notes": ["Relaxed Na₂In₂GeSe₆: space group Cc, 22 atoms in the primitive cell, 32.57 Å³ per atom, 3.81 g/cm³", "Neighbours: Na1 has 5 Se at 3.04 to 3.32 Å [distorted NaSe₅ trigonal bipyramid]. Na2 has 4 Se at 2.97 to 3.17 Å [NaSe₄, with angles of 95 to 120°]. In1 and In2 have 4 Se at 2.64 to 2.70 Å [InSe₄ tetrahedron, angles 92 to 116°]. Ge has 4 Se at 2.38 to 2.42 Å [GeSe₄ tetrahedron, angles 104 to 115°]. Se1 and Se5 have 2 In at 2.64 to 2.65 Å (99 to 102° apart) and 2 Na at 2.97 to 3.09 Å. Se2, Se3 and Se6 have 1 Ge at 2.38 to 2.40 Å, 1 In at 2.66 to 2.69 Å (Ge–Se–In 100 to 104°) and 1 Na at 3.05 to 3.17 Å. Se4 has 1 Ge at 2.42 Å, 1 In at 2.70 Å and 2 Na at 3.01 and 3.32 Å. The shortest In–Ge distance is 3.88 Å and Na–Ge 3.92 Å.", "DFT ends in this structure both from the starting structure and from a learned potential's guess.", "Formation energy: −0.683 eV per atom, from bcc Na (space group Im-3m), tetragonal In (space group I4/mmm), Ge (space group Fd-3m) and trigonal Se (space group P3_121).", "Magnetism: no moments survive from a start with parallel spins.", "Band gap (RPBE): 1.50 eV, indirect, from a point near k = (0, 0.11, 0) to Γ. At their nearest, the two edges' k-points lie 0.08 Å⁻¹ apart. The least direct gap is 1.51 eV, at Γ. Here k is in the reciprocal axes of the conventional cell."]}, "run_times": {"this_calculation": ["The learned potential PET-MAD, first guess at the structure, which DFT may not use (22 atoms): 12 s on 4 vCPUs (AMD EPYC).", "RPBE single point, 2 runs (22 atoms, 18 k-points, spin-polarised): 65 s each on 4 vCPUs (AMD EPYC).", "RPBE single point (22 atoms, 64 k-points): 14 s on 16 vCPUs (AMD EPYC).", "RPBE relaxation, 2 runs (22 atoms): 20 s (15 k-points, 7 steps) and 63 s (18 k-points, 8 steps) on 16 vCPUs.", "RPBE single point with band energies, 2 runs (22 atoms, 18 k-points): 12 s (bands at 21 k-points) and 34 s (bands at 51 k-points) on 16 vCPUs (AMD EPYC).", "RPBE single point with band energies (22 atoms, 18 k-points, bands at 9 k-points): 27 s on 4 vCPUs (AMD EPYC).", "Together these used 49 vCPU-minutes."]}}